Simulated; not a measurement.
{"formula": "Ni3N", "space_group": "P6_322", "property": "surface energy and work function", "of": {"face": "(1 1 -2 1)", "termination": "half a plane of N, with 3 Ni at 0.84 Å beneath it as cut"}, "method": {"name": "r²SCAN on a slab", "program": "dft", "known_error": "In our r²SCAN tests, work functions were 0.2 eV too low on average and up to 0.7 (37 faces of 16 crystals), and five elements' mean surface energies within 21% of measurement; compounds' are untested."}, "notes": ["The slab has no spin, so any moment that Ni would take up at the face is left out.", "The surface stress is rough: in our test on one face of a metal, it went from 0.8 to 1.9 N/m with the mesh and the thickness.", "The cut leaves half of one plane on each side, and a face that ends in a whole plane can have very different values.", "The cut breaks 55.0 Ni–Ni (2.60 to 2.66 Å) and 13.1 Ni–N (1.86 Å) bonds per nm², for the two new faces together.", "The slab is bare and stoichiometric. A learned potential (PET-OMat) chose its cut and starting positions, from which r²SCAN relaxed it. A reconstruction may have been missed, and no other thickness was tried."], "structure": {"cell": {"a": 4.573, "c": 4.238}, "sites": [["Ni", "6g", 0.329, 0, 0], ["N", "2c", "1/3", "2/3", 0.25]], "relaxed_in": "r²SCAN", "starting_structure": "a calculated one from the Materials Project", "slab": {"atoms": 96, "thickness_A": 12.1, "surface_cell": {"a": 7.92, "b": 9.63, "gamma": 90.0}}}, "values": {"surface_energy_J_per_m2": 1.73, "work_function_eV": 5.12, "tensile_surface_stress_averaged_over_directions_N_per_m": 2.4, "outer_atoms_move_out_from_slab_middle_A": {"N": -0.21}}, "ground_state": {"method": "r²SCAN", "program": "dft", "energy_above_hull_meV_per_atom": 31, "magnetic_order": "none"}, "notes_on_the_results": {"notes": ["Another cut of this face gives 1.73 J/m², as the mean of its two sides."]}, "run_times": {"this_property": ["The learned potential PET-OMat, first guess at the structure, which DFT may not use (8 atoms): 8 s on 4 vCPUs (AMD EPYC).", "The learned potential PET-OMat, screening and relaxations of candidate slabs, 3 runs (at most 112 atoms): from 45 s (1 face) to 4.0 min (12 faces) on 16 vCPUs (AMD EPYC), summing to 5.8 min.", "r²SCAN relaxation in a fixed cell, 5 runs (cell with vacuum): from 2.0 min (24 atoms, 64 k-points, 5 steps) to 88 min (96 atoms, 20 k-points, 4 steps) on 16 vCPUs, summing to 2.1 h.", "r²SCAN single point, 7 runs: from 54 s (24 atoms, 144 k-points, cell with vacuum) to 14 min (96 atoms, 42 k-points, cell with vacuum) on 16 vCPUs, summing to 32 min.", "r²SCAN single point, 3 runs (8 atoms): from 19 s (2,304 k-points) to 1.8 min (2,673 k-points) on 4 vCPUs (AMD EPYC), summing to 3.6 min.", "Together these used 43 vCPU-hours.", "These runs were for 5 cuts of its faces together."]}}